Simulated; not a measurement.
{"formula": "Gd2HfO5", "space_group": "Cmcm", "property": "infrared spectrum", "method": {"name": "r²SCAN, from the harmonic vibrations at Γ and the Born charges, with those charges from Berry phases, and with the electronic permittivity in HSE06", "program": "dft", "known_error": "In our tests of r²SCAN on 200 measured infrared and Raman lines of 41 crystals, half of the frequencies were within 1.6% and nine in ten within 7%, soft ones worst, but no intensity was compared with a measurement; none of those tests was on a magnet."}, "notes": ["In our tests HSE06's electronic permittivity was 5% below the measured one in MnO, and 7 to 25% below PBEsol+U's in four oxides.", "By symmetry, the optical modes are 8Ag + 5B1g + 3B2g + 8B3g, seen in Raman spectra alone; 7B1u + 7B2u + 4B3u, seen in infrared spectra alone; and 3Au, seen in neither.", "Only a few kinds of bond are examined in naming a mode's motion, so it may also stretch others.", "The lines are at their harmonic, transverse frequencies. Stability away from Γ wasn't calculated. Intensities are areas, averaged over directions and for a mole of the formula as it's written. A relative one has the largest as 100, and is null where symmetry forbids the line. Brackets give the direction of the field that is absorbed. Only the main shares of the kinetic energy are given.", "The values leave out spin–orbit coupling.", "The remaining notes are on the crystal's structure and ground state.", "The gap in r²SCAN is typically 20 to 30% too narrow, by our tests.", "r²SCAN can choose the wrong magnetic order, or give one to a crystal that really has none."], "caution": "The crystal's structure or ground state is in some doubt; see the notes after the results.", "structure": {"cell": {"a": 4.117, "b": 11.4, "c": 10.922}, "sites": [["Gd", "8f", 0, 0.1392, 0.0676], ["Hf", "4c", 0, 0.8252, 0.25], ["O", "4c", 0, 0.2706, 0.25], ["O", "8f", 0, 0.0491, 0.6195], ["O", "8f", 0, 0.288, 0.5901]], "relaxed_in": "r²SCAN", "starting_structure": "a calculated one from the Materials Project"}, "values": {"infrared_active_lines": 18, "strongest_line_cm-1": 379, "its_intensity_km_per_mol": 2161, "total_intensity_km_per_mol": 7432, "highest_polar_longitudinal_frequency_cm-1": 758, "lines": [{"frequency_cm-1": 67, "symmetry": "B1g", "relative_intensity": null, "raman_active": true, "kinetic_energy": "Hf 75%, Gd 16%"}, {"frequency_cm-1": 83, "symmetry": "B1u (∥ c)", "relative_intensity": 0, "raman_active": false, "kinetic_energy": "Gd 86%"}, {"frequency_cm-1": 85, "symmetry": "Au", "relative_intensity": null, "raman_active": false, "kinetic_energy": "Gd 92%"}, {"frequency_cm-1": 94, "symmetry": "Ag", "relative_intensity": null, "raman_active": true, "kinetic_energy": "Hf 67%, Gd 24%"}, {"frequency_cm-1": 106, "symmetry": "B2g", "relative_intensity": null, "raman_active": true, "kinetic_energy": "O 53%, Gd 47%"}, {"frequency_cm-1": 106, "symmetry": "B3u (∥ a)", "relative_intensity": 1, "raman_active": false, "kinetic_energy": "Hf 64%, Gd 34%"}, {"frequency_cm-1": 110, "symmetry": "B3g", "relative_intensity": null, "raman_active": true, "kinetic_energy": "Gd 81%, Hf 16%"}, {"frequency_cm-1": 121, "symmetry": "B1g", "relative_intensity": null, "raman_active": true, "kinetic_energy": "Gd 77%"}, {"frequency_cm-1": 136, "symmetry": "B2g", "relative_intensity": null, "raman_active": true, "kinetic_energy": "Gd 50%, O 50%"}, {"frequency_cm-1": 142, "symmetry": "B2u (∥ b)", "relative_intensity": 0, "raman_active": false, "kinetic_energy": "Gd 91%"}, {"frequency_cm-1": 143, "symmetry": "Ag", "relative_intensity": null, "raman_active": true, "kinetic_energy": "Gd 99%"}, {"frequency_cm-1": 159, "symmetry": "B3g", "relative_intensity": null, "raman_active": true, "kinetic_energy": "Hf 65%, Gd 22%"}, {"frequency_cm-1": 168, "symmetry": "Au", "relative_intensity": null, "raman_active": false, "kinetic_energy": "O 97%"}, {"frequency_cm-1": 169, "symmetry": "B2u (∥ b)", "relative_intensity": 1, "raman_active": false, "kinetic_energy": "Hf 54%, Gd 38%"}, {"frequency_cm-1": 182, "symmetry": "B1g", "relative_intensity": null, "raman_active": true, "kinetic_energy": "O 87%"}, {"frequency_cm-1": 190, "symmetry": "B3g", "relative_intensity": null, "raman_active": true, "kinetic_energy": "Gd 88%"}, {"frequency_cm-1": 194, "symmetry": "B1u (∥ c)", "relative_intensity": 4, "raman_active": false, "kinetic_energy": "Hf 48%, Gd 43%"}, {"frequency_cm-1": 211, "symmetry": "B3u (∥ a)", "relative_intensity": 5, "raman_active": false, "kinetic_energy": "O 95%"}, {"frequency_cm-1": 223, "symmetry": "Ag", "relative_intensity": null, "raman_active": true, "kinetic_energy": "Gd 69%, Hf 19%"}, {"frequency_cm-1": 242, "symmetry": "B1u (∥ c)", "relative_intensity": 19, "raman_active": false, "kinetic_energy": "O 86%"}, {"frequency_cm-1": 279, "symmetry": "B2u (∥ b)", "relative_intensity": 9, "raman_active": false, "kinetic_energy": "O 94%"}, {"frequency_cm-1": 297, "symmetry": "B1u (∥ c)", "relative_intensity": 71, "raman_active": false, "kinetic_energy": "O 81%"}, {"frequency_cm-1": 313, "symmetry": "Ag", "relative_intensity": null, "raman_active": true, "kinetic_energy": "O 87%"}, {"frequency_cm-1": 323, "symmetry": "B3g", "relative_intensity": null, "raman_active": true, "kinetic_energy": "O 92%"}, {"frequency_cm-1": 352, "symmetry": "B2u (∥ b)", "relative_intensity": 41, "raman_active": false, "kinetic_energy": "O 87%"}, {"frequency_cm-1": 356, "symmetry": "B3g", "relative_intensity": null, "raman_active": true, "kinetic_energy": "O 99%"}, {"frequency_cm-1": 369, "symmetry": "Ag", "relative_intensity": null, "raman_active": true, "kinetic_energy": "O 92%"}, {"frequency_cm-1": 379, "symmetry": "B3u (∥ a)", "relative_intensity": 100, "raman_active": false, "kinetic_energy": "O 91%", "motion": "stretches Hf–O"}, {"frequency_cm-1": 392, "symmetry": "B1g", "relative_intensity": null, "raman_active": true, "kinetic_energy": "O 95%", "motion": "stretches Hf–O"}, {"frequency_cm-1": 406, "symmetry": "B1u (∥ c)", "relative_intensity": 8, "raman_active": false, "kinetic_energy": "O 98%"}, {"frequency_cm-1": 409, "symmetry": "Ag", "relative_intensity": null, "raman_active": true, "kinetic_energy": "O 100%", "motion": "stretches Hf–O"}, {"frequency_cm-1": 422, "symmetry": "B2u (∥ b)", "relative_intensity": 47, "raman_active": false, "kinetic_energy": "O 95%", "motion": "stretches Hf–O"}, {"frequency_cm-1": 440, "symmetry": "B3g", "relative_intensity": null, "raman_active": true, "kinetic_energy": "O 93%"}, {"frequency_cm-1": 463, "symmetry": "Ag", "relative_intensity": null, "raman_active": true, "kinetic_energy": "O 99%"}, {"frequency_cm-1": 466, "symmetry": "B3g", "relative_intensity": null, "raman_active": true, "kinetic_energy": "O 99%", "motion": "stretches Hf–O"}, {"frequency_cm-1": 478, "symmetry": "Au", "relative_intensity": null, "raman_active": false, "kinetic_energy": "O 94%"}, {"frequency_cm-1": 479, "symmetry": "B1u (∥ c)", "relative_intensity": 0, "raman_active": false, "kinetic_energy": "O 99%", "motion": "stretches Hf–O"}, {"frequency_cm-1": 508, "symmetry": "B2g", "relative_intensity": null, "raman_active": true, "kinetic_energy": "O 97%"}, {"frequency_cm-1": 530, "symmetry": "B3u (∥ a)", "relative_intensity": 4, "raman_active": false, "kinetic_energy": "O 98%", "motion": "stretches Hf–O"}, {"frequency_cm-1": 535, "symmetry": "B2u (∥ b)", "relative_intensity": 0, "raman_active": false, "kinetic_energy": "O 96%"}, {"frequency_cm-1": 547, "symmetry": "B1g", "relative_intensity": null, "raman_active": true, "kinetic_energy": "O 99%", "motion": "stretches Hf–O"}, {"frequency_cm-1": 579, "symmetry": "B1u (∥ c)", "relative_intensity": 15, "raman_active": false, "kinetic_energy": "O 99%", "motion": "stretches Hf–O"}, {"frequency_cm-1": 672, "symmetry": "B3g", "relative_intensity": null, "raman_active": true, "kinetic_energy": "O 95%", "motion": "stretches Hf–O"}, {"frequency_cm-1": 690, "symmetry": "B2u (∥ b)", "relative_intensity": 18, "raman_active": false, "kinetic_energy": "O 98%", "motion": "stretches Hf–O"}, {"frequency_cm-1": 700, "symmetry": "Ag", "relative_intensity": null, "raman_active": true, "kinetic_energy": "O 99%", "motion": "stretches Hf–O"}]}, "ground_state": {"method": "r²SCAN", "program": "dft", "energy_above_hull_meV_per_atom": 55, "magnetic_order": "antiferromagnetic"}, "notes_on_the_results": {"notes": ["The Born charges, as means over directions and each element's atoms, are 3.73 for Gd, 4.99 for Hf and −2.49 for O. A line's dipole needn't follow from the mean Born charges, since their principal values run from −4.05 to −0.95 for O.", "The remaining notes are on the crystal's structure and ground state.", "Another structure of this formula, one from the Materials Project in space group Pnma, lies 6 meV per atom below the crystal."]}, "run_times": {"this_property": ["r²SCAN finite-difference Γ-point phonons with their ground state (16 atoms, 48 k-points, spin-polarised): 10 min on 16 vCPUs (AMD EPYC).", "r²SCAN single point with Berry-phase polarisation (16 atoms, 108 k-points, spin-polarised): 3.8 min on 4 vCPUs (AMD EPYC).", "r²SCAN single point with Berry-phase polarisation, 18 runs (16 atoms, 108 k-points, spin-polarised): 91 s to 2.9 min each on 16 vCPUs (AMD EPYC), summing to 38 min.", "HSE06 single point (16 atoms, 12 k-points, spin-polarised): 56 s on 16 vCPUs (AMD EPYC).", "HSE06 DFPT permittivity and Born charges with their ground state (16 atoms, 12 k-points, spin-polarised): 8.7 min on 16 vCPUs (AMD EPYC).", "Together these used 16 vCPU-hours."]}}